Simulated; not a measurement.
{"formula": "C4H8Cl2NpO3", "space_group": "C2/c", "property": "Bader charges", "method": {"name": "r²SCAN+rVV10, with Bader's analysis of the density", "program": "our DFT code", "known_error": "In our tests on over 100 crystals, our DFT code's and VASP's mean charges of an element differed by 0.01 e in the median, and by about 0.3 e at most, in perchlorates, where our DFT code's match a calculation with all the electrons."}, "notes": ["Sites are numbered by element in the order of the structure's list, and are given only where an element's atoms differ by 0.05 e or more.", "A Bader charge is not an oxidation state: in a salt it's usually smaller, and in an alloy it also counts how the atoms share the space.", "Our own script averages the atoms' charges, and gives any maximum of the density on a bond between two like atoms of a non-metal or metalloid to those atoms.", "The values leave out spin–orbit coupling.", "The remaining notes are on the crystal's structure and ground state.", "A partly filled 5f shell has several states in r²SCAN, and a calculation can end in one that is up to 0.1 eV per atom above the lowest, with another gap and another ranking of the magnetic orders.", "The ground state's moments on neptunium are the spins alone, without the orbital moments that spin–orbit coupling brings. The real moments on neptunium, and their order, may be quite different, or they may vanish.", "r²SCAN puts the filled 5f levels of neptunium too high and the empty ones too low, so the real gap may be much wider than r²SCAN's.", "With spin–orbit coupling a gap in r²SCAN+rVV10 is usually too narrow, so it needn't be nearer the real one than the gap without.", "r²SCAN+rVV10 can choose the wrong magnetic order, or give one to a crystal that really has none."], "caution": "The crystal's structure or ground state is in some doubt; see the notes after the results.", "values": {"mean_charges_e": {"Np": 2.77, "H": 0.05, "C": 0.2, "O": -0.92, "Cl": -0.61}, "charges_of_unlike_sites_e": {"H1": 0.02, "H2": 0.06, "H3": 0.06, "H4": 0.07, "C1": 0.02, "C2": 0.38, "O1": -1.08, "O2": -0.84}, "mean_basin_volumes_Å3": {"Np": 15.3, "H": 6.4, "C": 8.4, "O": 14.9, "Cl": 30.7}}, "structure": {"cell": {"a": 10.532, "b": 9.938, "c": 8.681, "beta": 110.82}, "sites": [["Np", "4e", 0, 0.0586, 0.25], ["H", "8f", 0.0752, 0.4676, 0.9368], ["H", "8f", 0.1358, 0.4033, 0.786], ["H", "8f", 0.1582, 0.3712, 0.1881], ["H", "8f", 0.1972, 0.3375, 0.4016], ["C", "8f", 0.0731, 0.4812, 0.8112], ["C", "8f", 0.1217, 0.379, 0.2909], ["O", "4e", 0, 0.2946, 0.25], ["O", "8f", 0.1772, 0.0614, 0.3275], ["Cl", "8f", 0, 0.158, 0.5549]], "relaxed_in": "r²SCAN+rVV10", "starting_structure": "a measured one from the Crystallography Open Database"}, "ground_state": {"method": "r²SCAN+rVV10", "program": "our DFT code", "energy_above_hull_meV_per_atom": 171, "magnetic_order": "antiferromagnetic", "kind_of_order_is_decided_in_this_method": false}, "notes_on_the_results": {"notes": ["The basins leave out 3% of the cell, where the density is under 0.001 electrons per bohr³.", "The remaining notes are on the crystal's structure and ground state.", "Its volume ends 6% smaller than in the measured structure from which it began. The calculation leaves out thermal and zero-point expansion.", "The magnetic order is undecided, since the lowest states are too close to rank with confidence.", "The gap depends on the order: in r²SCAN+rVV10 and on the same k-points, another state, with a net moment of 1.0 μB per formula unit, has a gap that is 0.15 eV narrower."]}, "run_times": {"this_property": ["Our DFT code, r²SCAN+rVV10 single point with Bader charges (36 atoms, 100 k-points, spin-polarised): 75 s on 16 vCPUs (AMD EPYC)."]}}